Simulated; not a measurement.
{"film": "amorphous Ga–Zn oxide (Ga:Zn = 1:2)", "defect": "one added H", "method": "Plane-wave PAW DFT in VASP 6.6.1, with the potentials In_d, Ga_d_GW, Zn, O and H, at 450 eV, in a periodic amorphous cell of about 72 metal atoms, made self-consistent at the one k-point (¼, ¼, ¼). Each run begins with a rough one in PBEsol, which in a charged cell gives a BRMIX warning, as it starts from neutral atoms. Every run is a single point at a structure that r²SCAN relaxed in our DFT code, in a cell that a learned potential had quenched. A defect's structure is a minimum from a search about one site. It needn't be the lowest there, nor its charge the stable one. The cell has one defect for about 100 O, and a uniform background cancels any charge. Its O are matched to the perfect film's by the least movement, which also names any vacant site, and a distance from the defect is from the nearest of that site and its H. r²SCAN and LAK are meta-GGAs, and HSE06 is a screened hybrid. A hyperfine coupling, as ESR or ENDOR sees it, is between the cell's one unpaired electron and a nucleus, with the atoms at rest, scalar relativity and no spin–orbit coupling. It has an isotropic (Fermi contact) part and a dipolar one, and its principal values include both. The core's polarisation is included for O, and left out for the metals. The nuclear g-factors are 5.586 for ¹H, −0.758 for ¹⁷O, 1.231 for ¹¹⁵In, 1.344 for ⁶⁹Ga and 0.350 for ⁶⁷Zn, from PySCF's table. An atom's spin is that within its own sphere, so the atoms' spins add up to less than one, and H's small sphere holds only about 37% of a neutral H atom's. The spread is the share of the atoms over which the spin lies, by the participation ratio of their spins' sizes. The pattern's standard deviation is that in field of all the ESR lines together, resolved splittings included, from the couplings of all the cell's In, Ga and H, taken as those isotopes, over all directions, at a g of 2 and in a much greater field. It isn't one line's width, and where one nucleus gives most of it, ESR may see separate lines. In, Ga and Zn count as bonded to O within 2.65, 2.35 and 2.5 Å, and to H within 2.45, 2.2 and 2.25, and H to O within 1.3.", "film's_making": "The film is modelled by 7 cubic, periodic and stoichiometric cells of 156 atoms, with no surface and no hydrogen of their own. A learned potential cooled each from a melt, at 30 K/ps from 1,900 to 700 K, at no pressure. Most compositions were cooled more slowly, but those like this one then tend to crystallise. 1 more of this film's cells was dropped for beginning to crystallise. r²SCAN relaxed the cells to zero pressure, though a cube keeps a shear stress of about 1 GPa, and aged them: it put a vacancy (neutral, and +2) or a proton at each O, or a hydride beside each metal atom, relaxed, undid that and relaxed again, and kept any form that was over 0.04 eV lower with no O–O or metal–metal bond. A wider search can still find lower ones. A sputtered or ALD film isn't made so, and its structure may differ.", "known_errors": "Such a form is almost never the stable one, and many sites have none. Of about 2,100, 99% lay over the mean of the two neighbouring charges in HSE06, and a neutral H atom by 1.7 to 3.2 eV. In eight small radicals in r²SCAN, each element's largest principal values were on average within 3% of those of PySCF with all electrons. In another, whose spin lies in a p orbital of O, r²SCAN's isotropic part there was 50% too large, and HSE06's 4%. At a Zn with spin in its d shell, the core's term that is left out can exceed the isotropic coupling. In six defects' cells in r²SCAN, four k-points moved the largest isotropic coupling by at most 3%, though in three the gap closed, so a larger cell, which wasn't tried, might not hold the electron so. LAK's and HSE06's values are at r²SCAN's structure, and would differ at their own. No second code has repeated a film.", "lab_check": "Against the largest principal values at ten nuclei, of interstitial Zn in ZnSe, H in CaF₂, muonium in MgO and the radicals ZnH, GaO and InO, HSE06's median miss was 5%, with eight within 30%, which passes our bars of 15% and three quarters. r²SCAN's was 5%, and LAK's 6%. But the only Ga and In among them, in GaO and InO, were 46 and 68% too small in HSE06, 30 and 44% in r²SCAN, and 10 and 12% in LAK. We found no measured coupling of a vacancy, or in a film.", "series": "Hyperfine couplings: added H atoms in amorphous Ga–Zn oxide (Ga:Zn = 1:2)", "cell": {"name": "cell 3, site 113", "atoms_with_no_defect": "Ga24 Zn48 O84", "side_Å": 12.61, "film's_density_g/cm³": 5.14}, "charge": "0", "hydrogen_is": "H on metal", "about_this_form": ["This form is a minimum in r²SCAN, but not in HSE06. Relaxing it in HSE06 in our DFT code led to another structure, with a move of 0.5 Å and a formation energy about 0.1 eV lower. All values here, HSE06's included, are at r²SCAN's structure."], "electrons": "one fewer than O²⁻, OH⁻, H⁻ and H₂ need, as with a neutral H atom or a hole on O", "energy_over_the_mean_of_the_two_neighbouring_charges'_forms_(at_−1,_the_one_that_was_searched_as_H⁻_on_metal)_in_HSE06_in_dft,_which_is_positive_if_this_form_is_never_the_stable_one_eV": 1.97, "spin's_spread": {"r²SCAN": 0.05, "LAK": 0.049, "HSE06": 0.039}, "atom_with_the_most_spin_in_its_sphere": {"r²SCAN": "O 140", "LAK": "O 140", "HSE06": "O 140"}, "nuclei,_which_are_any_H_and_the_atoms_with_the_most_spin_or_contact_density": [{"nucleus": "¹H of atom 156", "neighbours_(and_how_many_O_each_metal_has)": "Zn at 1.74 Å (4 O), Zn at 1.83 Å (4 O), Zn at 1.87 Å (4 O); nearest O at 2.28 and 2.35 Å", "spin_in_s,_p_and_d": {"r²SCAN": "0.148 0.000 0.000", "LAK": "0.147 0.000 0.000", "HSE06": "0.180 0.000 0.000"}, "isotropic_coupling_MHz": {"HSE06": 693}, "principal_values_MHz": {"HSE06": [691, 693, 696]}}, {"nucleus": "¹⁷O of atom 140", "neighbours_(and_how_many_O_each_metal_has)": "Zn at 1.97 Å (4 O), Zn at 2.03 Å (4 O), Zn at 2.04 Å (4 O), Zn at 2.14 Å (4 O); H at 2.28 Å", "from_the_defect_Å": 2.28, "in_the_perfect_film": "Zn at 1.96 Å (4 O), Zn at 2.00 Å (4 O), Zn at 2.05 Å (4 O), Zn at 2.06 Å (4 O)", "moved_from_there_Å": 0.19, "spin_in_s,_p_and_d": {"r²SCAN": "0.007 0.188 0.000", "LAK": "0.008 0.198 0.000", "HSE06": "0.008 0.217 0.000"}, "isotropic_coupling_MHz": {"HSE06": -55}, "principal_values_MHz": {"HSE06": [-14, -15, -137]}}, {"nucleus": "¹⁷O of atom 83", "neighbours_(and_how_many_O_each_metal_has)": "Zn at 1.94 Å (4 O), Zn at 1.99 Å (4 O), Zn at 2.02 Å (4 O), Zn at 2.06 Å (5 O)", "from_the_defect_Å": 2.35, "in_the_perfect_film": "Zn at 1.94 Å (4 O), Zn at 1.95 Å (4 O), Zn at 1.96 Å (4 O), Zn at 2.10 Å (5 O)", "moved_from_there_Å": 0.15, "spin_in_s,_p_and_d": {"r²SCAN": "0.006 0.126 0.000", "LAK": "0.006 0.131 0.000", "HSE06": "0.007 0.135 0.000"}, "isotropic_coupling_MHz": {"HSE06": -47.3}, "principal_values_MHz": {"HSE06": [-21.5, -21.9, -98.6]}}, {"nucleus": "⁶⁷Zn of atom 25", "neighbours": "O at 1.92, 1.99, 2.02 and 2.04 Å; H at 1.74 Å; nearest metal Zn at 2.82 Å", "from_the_defect_Å": 1.74, "in_the_perfect_film": "O at 1.93, 1.94, 1.96 and 1.98 Å; nearest metal Zn at 2.77 Å", "moved_from_there_Å": 0.11, "spin_in_s,_p_and_d": {"r²SCAN": "-0.007 -0.006 0.057", "LAK": "-0.008 -0.007 0.059", "HSE06": "-0.010 -0.007 0.052"}, "isotropic_coupling_MHz": {"HSE06": -43.4}, "principal_values_MHz": {"HSE06": [-35.3, -39.9, -55.1]}}, {"nucleus": "⁶⁷Zn of atom 30", "neighbours": "O at 1.91, 1.91, 1.99 and 2.13 Å; H at 1.87 Å; nearest metal Zn at 2.98 Å", "from_the_defect_Å": 1.87, "in_the_perfect_film": "O at 1.90, 1.91, 1.95 and 2.09 Å; nearest metal Zn at 2.95 Å", "moved_from_there_Å": 0.11, "spin_in_s,_p_and_d": {"r²SCAN": "-0.004 -0.006 0.051", "LAK": "-0.005 -0.007 0.054", "HSE06": "-0.005 -0.006 0.040"}, "isotropic_coupling_MHz": {"HSE06": -22.6}, "principal_values_MHz": {"HSE06": [-14.0, -23.4, -30.2]}}, {"nucleus": "⁶⁷Zn of atom 36", "neighbours": "O at 1.92, 1.94, 2.03 and 2.14 Å; H at 1.83 Å; nearest metal Zn at 2.79 Å", "from_the_defect_Å": 1.83, "in_the_perfect_film": "O at 1.92, 1.93, 1.99 and 2.05 Å; nearest metal Zn at 2.78 Å", "moved_from_there_Å": 0.08, "spin_in_s,_p_and_d": {"r²SCAN": "-0.002 0.002 0.033", "LAK": "-0.002 0.002 0.034", "HSE06": "-0.003 0.002 0.030"}, "isotropic_coupling_MHz": {"HSE06": -14.7}, "principal_values_MHz": {"HSE06": [-6.2, -16.0, -21.9]}}, {"nucleus": "⁶⁷Zn of atom 40", "neighbours": "O at 1.90, 1.97, 2.03 and 2.08 Å; nearest metal Zn at 2.99 Å", "from_the_defect_Å": 3.94, "in_the_perfect_film": "O at 1.90, 1.96, 2.06 and 2.08 Å; nearest metal Zn at 2.92 Å", "moved_from_there_Å": 0.09, "spin_in_s,_p_and_d": {"r²SCAN": "-0.002 0.003 0.009", "LAK": "-0.002 0.003 0.009", "HSE06": "-0.002 0.003 0.006"}, "isotropic_coupling_MHz": {"HSE06": -8.1}, "principal_values_MHz": {"HSE06": [-5.4, -9.3, -9.7]}}], "ESR_pattern's_standard_deviation_mT": {"whole": {"r²SCAN": 10.4, "LAK": 10.3, "HSE06": 12.4}, "without_the_nucleus_that_adds_most": {"r²SCAN": 0.5, "LAK": 0.5, "HSE06": 0.4}}, "run_times": ["r²SCAN single point with spin, and hyperfine couplings, in VASP (157 atoms): 1,257 s on 16 vCPUs (Intel Xeon).", "LAK single point with spin, and hyperfine couplings, in VASP (157 atoms): 1,423 s on 16 vCPUs (AMD EPYC).", "HSE06 single point with spin, and hyperfine couplings, in VASP (157 atoms): 3,292 s on 32 vCPUs (AMD EPYC)."]}